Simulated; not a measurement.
{"formula": "RbIrIO6", "space_group": "P312", "property": "effective masses", "method": {"name": "r²SCAN without spin–orbit coupling or phonons, as the bare bands' conductivity masses, averaged over each edge's carriers at 300 K", "program": "The DFT code and BoltzTraP2 26.3.1"}, "notes": ["A carrier's mass is the harmonic mean over directions.", "The distance to the next band is the least at one k-point, among the states within 0.1 eV of the edge.", "The masses are averaged over magnetic domains.", "A density-of-states mass is that of one band with both spins which would hold as many carriers.", "Spin–orbit coupling on its heavy atoms can change the masses markedly.", "The moments are held in their order, which a real crystal may have lost at 300 K. Another order, even of nearly the same energy, can halve or double a heavy mass.", "Values are capped at 50 mₑ. A heavier mass is only rough, and the interpolation's noise can make it far too light.", "The remaining notes are on the crystal's structure and ground state.", "The magnetic orders were compared without spin–orbit coupling, which is strong on Ir, and can change which is lowest.", "r²SCAN can choose the wrong magnetic order, or give one to a crystal that really has none."], "caution": "Some of these results are doubtful; see the notes after them.", "structure": {"cell": {"a": 5.224, "c": 6.368}, "sites": [["Rb", "1a", 0, 0, 0], ["Ir", "1d", "1/3", "2/3", 0.5], ["I", "1f", "2/3", "1/3", 0.5], ["O", "6l", 0.3793, 0.0085, 0.6687]], "relaxed_in": "r²SCAN", "starting_structure": "a calculated one, made by putting other elements into a structure from the Materials Project or the Crystallography Open Database and relaxing it with the learned potential PET-OMat"}, "values": {"electron_mass_mₑ": 7.2, "electron_masses_by_direction_mₑ": {"in the ab plane": 5.0, "along c": "over 50"}, "electron_density_of_states_mass_mₑ": 7.8, "effective_density_of_conduction_states_at_300_K_per_cm3": 5.5e+20, "conduction_bottom_at": "Γ", "distance_to_the_next_conduction_band_of_its_spin_eV": 1.51, "distance_to_the_conduction_bottom_of_the_other_spin_eV": 1.36, "hole_mass_mₑ": 3.6, "hole_masses_by_direction_mₑ": {"in the ab plane": 2.6, "along c": 16}, "hole_density_of_states_mass_mₑ": 2.6, "effective_density_of_valence_states_at_300_K_per_cm3": 1e+20, "valence_top_at": "M", "distance_to_the_next_valence_band_of_its_spin_eV": 0.45, "distance_to_the_valence_top_of_the_other_spin_eV": 0.22}, "ground_state": {"method": "r²SCAN", "program": "dft", "energy_above_hull_meV_per_atom": 62, "magnetic_order": "ferromagnetic", "kind_of_order_is_decided_in_this_method": false}, "notes_on_the_results": {"notes": ["Electrons, whose edge lies at Γ: 4.95 mₑ in the ab plane and 94 along c, with a harmonic mean of 7.23. Their density-of-states mass, that of one band with both spins which would hold as many carriers as all their valleys do, is 7.82 mₑ. At the edge's own wavevector, the next band of its spin lies 1.51 eV higher. Among the states within 0.1 eV of the edge, that vertical distance is no smaller. The other spin's edge lies about 1.36 eV higher.", "HSE06 puts the conduction bottom at M, so the electrons' masses may differ from these.", "The gap of these bands, 0.41 eV, is well under HSE06's, 1.66, so their edges may be other states than the real ones, or have other shapes.", "The remaining notes are on the crystal's structure and ground state.", "The magnetic order is undecided, since the lowest states are too close to rank with confidence.", "A distortion to a lower symmetry strains the crystal by up to 1.8% and shifts atoms by up to 0.06 Å, which is averaged out in the structure that is given.", "Without a U, the gap in r²SCAN of a compound with moments on an open d shell can be several times too narrow."], "on_the_method": {"known_error": "We have no test on magnets or on bands as narrow as its electrons' and holes', whose masses depend strongly on the functional, and whose real carriers often hop as small polarons."}}, "run_times": {"this_property": ["r²SCAN single point with band energies, 6 runs (9 atoms, 240 k-points, spin-polarised): from 12 s (bands at 1 k-point) to 44 s (bands at 137 k-points) on 16 vCPUs (Intel Xeon), summing to 3.0 min.", "BoltzTraP2, band interpolation and Boltzmann transport (9 atoms, 5 bands, 501 irreducible k-points): 7 s on 4 vCPUs (Intel Xeon).", "Together these used 49 vCPU-minutes."]}}